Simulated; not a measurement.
{"formula": "Fe4Pd5Pt2", "space_group": "C2/m", "property": "Bader charges", "method": {"name": "r²SCAN, with Bader's analysis of the density", "program": "our DFT code", "known_error": "In our tests on over 100 crystals, our DFT code's and VASP's mean charges of an element differed by 0.01 e in the median, and by about 0.3 e at most, in perchlorates, where our DFT code's match a calculation with all the electrons."}, "notes": ["Sites are numbered by element in the order of the structure's list, and are given only where an element's atoms differ by 0.05 e or more.", "A Bader charge is not an oxidation state: in a salt it's usually smaller, and in an alloy it also counts how the atoms share the space.", "Our own script averages the atoms' charges, and gives any maximum of the density on a bond between two like atoms of a non-metal or metalloid to those atoms.", "Electrons between the atoms, as in an electride, count as an atom's unless the density has a maximum there.", "The values leave out spin–orbit coupling.", "The remaining notes are on the crystal's structure and ground state.", "r²SCAN puts the magnetic metals Cr, Fe and Co too low in energy beside many of their compounds, so one that has been made can seem unstable, most of all where that element is among its competing phases.", "r²SCAN can give a metal moments that are too large, or that the real one lacks, and can choose the wrong order."], "structure": {"cell": {"a": 8.714, "b": 3.933, "c": 9.308, "beta": 101.16}, "sites": [["Fe", "4i", 0.1957, 0, 0.2762], ["Fe", "4i", 0.4424, 0, 0.177], ["Pd", "2a", 0, 0, 0], ["Pd", "4i", 0.2839, 0, 0.9041], ["Pd", "4i", 0.3597, 0, 0.5527], ["Pt", "4i", 0.0777, 0, 0.6474]], "relaxed_in": "r²SCAN", "starting_structure": "a calculated one from the Alexandria database"}, "values": {"mean_charges_e": {"Fe": 0.74, "Pd": -0.33, "Pt": -0.66}, "charges_of_unlike_sites_e": {"Pd1": -0.39, "Pd2": -0.42, "Pd3": -0.21}, "mean_basin_volumes_Å3": {"Fe": 10.5, "Pd": 15.7, "Pt": 18.0}}, "ground_state": {"method": "r²SCAN", "program": "our DFT code", "energy_above_hull_meV_per_atom": 34, "magnetic_order": "ferromagnetic"}, "run_times": {"this_property": ["Our DFT code, r²SCAN single point with Bader charges (11 atoms, 784 k-points, spin-polarised): 74 s on 16 vCPUs (AMD EPYC)."]}}